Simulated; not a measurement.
{"formula": "BeTe", "space_group": "F-43m", "property": "large polarons", "method": {"name": "r²SCAN, by Fröhlich's model and Feynman's solution of it, from the band masses, the Born charges and the vibrations at Γ", "program": "dft", "known_error": "In our tests on six simple semiconductors and halides, the electrons' coupling lay within 20% of the value that follows from measurements in five (listed by Devreese, arXiv:cond-mat/0004497) and was half of it in CuCl (whose measured phonon we took from memory), and holes, edges of d or f bands and compounds of Pb, Bi or Po weren't tested."}, "notes": ["Spin–orbit coupling is left out. Where the edge is made of the p, d or f levels of Te, it can change a mass severalfold, and the other values change with the mass.", "Masses are in electron masses, at the polar phonons' energy from each band edge, and α is the Fröhlich coupling. The model leaves out short-range forces, which can trap a carrier whatever its α.", "The remaining notes are on the crystal's structure and ground state.", "The gap in r²SCAN is typically 20 to 30% too narrow, by our tests.", "With spin–orbit coupling a gap in r²SCAN is usually too narrow, so it needn't be nearer the real one than the gap without."], "structure": {"cell": {"a": 5.658}, "sites": [["Be", "4a", 0, 0, 0], ["Te", "4c", 0.25, 0.25, 0.25]], "relaxed_in": "r²SCAN", "starting_structure": "a calculated one from the Materials Project"}, "values": {"electron_frohlich_coupling": 0.224, "electron_polaron_binding_meV": 14, "electron_polaron_mass_m_e": 0.39, "hole_frohlich_coupling": 0.236, "hole_polaron_binding_meV": 15, "hole_polaron_mass_m_e": 0.46, "mean_longitudinal_polar_phonon_meV": 62}, "ground_state": {"method": "r²SCAN", "program": "dft", "energy_above_hull_meV_per_atom": 0, "magnetic_order": "none"}, "notes_on_the_results": {"notes": ["ε∞ is 6.88 and ε₀ is 8.18, and 1/ε∞ − 1/ε₀, as a mean over directions, is 0.0230. The longitudinal polar modes that screen most lie at about 62 meV.", "Electrons, at X: the conductivity mass is 0.37, and α uses ⟨√m⟩² = 0.43. Summed over the polar modes, α is 0.22, and with a mean phonon of 62 meV the length √(ħ/2mω) is 12.0 Å. The polaron is bound by 13.8 meV, and its mass is 0.39. With the band's anisotropy, the coupling is taken to add to the polaron's mass as α = 0.27 would in a round band. By direction and band, the masses run from about 0.25 to 1.6 or more, so one mass stands for them only roughly.", "Holes, at Γ: the conductivity mass is 0.44, and α uses ⟨√m⟩² = 0.47, over 3 bands. Summed over the polar modes, α is 0.24, and with a mean phonon of 62 meV the length √(ħ/2mω) is 11.4 Å. The polaron is bound by 14.6 meV, and its mass is 0.46. With the band's anisotropy, the coupling is taken to add to the polaron's mass as α = 0.26 would in a round band. By direction and band, the masses run from about 0.13 to 2.0 or more, so one mass stands for them only roughly."]}, "run_times": {"this_property": ["r²SCAN DFPT Γ-point phonons, permittivity and Born charges with their ground state (2 atoms, 6×6×6 k-mesh, 6×6×6 k-mesh for the field's response in a reduced basis): 18 s on 4 vCPUs (Intel Xeon).", "r²SCAN single point with band energies, 2 runs (2 atoms, 6×6×6 k-mesh): 1 s (bands at 56 k-points) and 1 s (bands at 49 k-points) on 4 vCPUs (AMD EPYC).", "Together these used 80 vCPU-seconds."]}}